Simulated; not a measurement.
{"formula": "Zr3GeO8", "space_group": "I-42m", "property": "a calculation that gave no result", "of": {"calculation": "a search for hops corrected by DFT", "settings": {"ion": "Zr", "by": "vacancy", "directions": 1}}, "method": {"name": "a search for hops corrected by DFT, for the crystal as relaxed in r²SCAN", "program": "UPET 0.3.1, and the DFT code"}, "notes": ["The remaining notes are on the crystal's structure and ground state.", "The gap in r²SCAN is typically 20 to 30% too narrow, by our tests."], "structure": {"cell": {"a": 5.015, "c": 10.493}, "sites": [["Zr", "2a", 0, 0, 0], ["Zr", "4d", 0, 0.5, 0.25], ["Ge", "2b", 0, 0, 0.5], ["O", "8i", 0.1961, 0.1961, 0.1598], ["O", "8i", 0.2132, 0.2132, 0.4113]], "relaxed_in": "r²SCAN", "starting_structure": "a measured one from the Crystallography Open Database"}, "ground_state": {"method": "r²SCAN", "program": "dft", "energy_above_hull_meV_per_atom": 2, "magnetic_order": "none"}, "notes_on_the_results": {"notes": ["No barrier is given for Zr by vacancies, since DFT didn't settle the saddle in 10 steps from the learned potential's structure. The search ran in the learned potential PET-MAD, in a supercell of 96 atoms that repeats every 10.0 Å, with the crystal's lattice held. The vacancy is made by removing Zr⁴⁺, against a uniform background charge. A real vacancy may take a lower charge than that. As the potential relaxes it in this supercell, without DFT, the vacancy can rest in several forms. The lowest turned up only along one of the paths, and is at Zr2. Another, which is 0.68 eV higher, is at Zr2. Another, which is 1.23 eV higher, is at Zr1. In r²SCAN, Zr2 is the lowest, and the form that turned up along a path is as low. As DFT relaxed the form that turned up along a path, an atom moved 0.9 Å, so its energy may be another form's. Energies are counted from the vacancy's lowest form, and the potential's values, in the same supercell, are in brackets. Those come from structures that the potential relaxed and DFT didn't. The vacancy's hop calculated in r²SCAN is one from Zr2 to Zr2, of 3.55 Å along ⟨110⟩, with its saddle at 5.17 eV (2.37). DFT's steps broke off before they had settled the saddle at 5.17 eV, so that energy is only the last step's, and is no result. The potential's own energies, on structures that it relaxed and DFT didn't, give 2.37 eV in this supercell. Taken as they stand, DFT's give a path in the ab plane at 5.17 eV. That figure comes from a run that broke down, so it is no result. The potential's own figures are also in doubt, since the vacancy's forms shift against each other by 0.89 eV between supercells of 96 and 192 atoms. Within one search, any second potential only recalculates the energies, with no atom moved, and its figures aren't given here."]}, "run_times": {"this_calculation": ["The learned potential PET-MAD, relaxations and nudged elastic bands for a vacancy's hops (95 atoms, at least 1 path, minima and saddles relaxed again with 191 atoms): 7.8 min on 16 vCPUs (Intel Xeon).", "The learned potential PET-MAD, finite-difference Hessian to precondition DFT's steps, 3 runs (95 atoms): 88 to 99 s each on 4 vCPUs (Intel Xeon), summing to 4.6 min.", "r²SCAN single point, 23 runs (95 atoms, 1 k-point, charged cell): 17 to 30 s each on 4 vCPUs (AMD EPYC), summing to 7.9 min.", "Together these used 2.9 vCPU-hours."]}}